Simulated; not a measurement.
{"formula": "C5H4ClIN4O", "space_group": "P2_1/c", "property": "relaxed structure and formation energy", "method": {"name": "r²SCAN+rVV10", "program": "dft", "known_error": "On molecular and organic crystals with hydrogen in our tests, none with a Hubbard U, it put 14 formation energies 0.1 eV per atom below their measured enthalpies, and made volumes 5% too small, on average. Its competing phases and elements may have used any of our builds. Put on one zero, their energies agreed within 0.13 meV per atom in nine of ten, but about one magnetic run in fifty ended in another state."}, "notes": ["The values with spin–orbit coupling rest on a further run, with no atom moved. All the others leave it out.", "The hull is built from a list of measured and predicted phases of these elements, in the same method. Most of those were relaxed by a learned potential and then loosely by DFT, which in a few left the potential's cell as it was.", "The formation energy leaves out zero-point energy, which matters with so much hydrogen, and in our tests those of compounds rich in N–H bonds lay 0.06 to 0.19 eV per atom below their measured enthalpies.", "The cohesive energy is relative to free atoms, and not to free molecules.", "An organic compound can lie far above the hull and still keep, since its bonds change only over high barriers.", "The groups are judged by their atoms' distances, and leave out bonds to metals.", "A label such as C1 counts that element's sites, in the structure's order.", "The formation energy is relative to graphite, H₂ molecules, O₂ molecules, N₂ molecules, solid I₂ and Cl₂ molecules.", "Our list of phases has no other structure of this formula, so none was compared.", "In a crystal of molecules, the gap in r²SCAN+rVV10 was typically 35 to 45% narrower than by G₀W₀ in our tests.", "With spin–orbit coupling a gap in r²SCAN+rVV10 is usually too narrow, so it needn't be nearer the real one than the gap without."], "caution": "Some of these results are doubtful; see the notes after them.", "structure": {"cell": {"a": 7.02, "b": 16.593, "c": 7.518, "beta": 116.12}, "sites": [["C", "4e", 0.1947, 0.1452, 0.351], ["C", "4e", 0.2237, 0.021, 0.2705], ["C", "4e", 0.2353, 0.0256, 0.4623], ["C", "4e", 0.2626, 0.6112, 0.7906], ["C", "4e", 0.2668, 0.5473, 0.0613], ["H", "4e", 0.195, 0.1177, 0.0713], ["H", "4e", 0.1771, 0.2101, 0.3364], ["H", "4e", 0.2212, 0.1379, 0.7473], ["H", "4e", 0.3957, 0.1691, 0.9427], ["O", "4e", 0.2446, 0.1589, 0.8783], ["N", "4e", 0.1993, 0.0983, 0.2039], ["N", "4e", 0.2156, 0.1041, 0.5089], ["N", "4e", 0.2365, 0.5462, 0.68], ["N", "4e", 0.2799, 0.6154, 0.9748], ["I", "4e", 0.2771, 0.7224, 0.6607], ["Cl", "4e", 0.292, 0.551, 0.2988]], "relaxed_in": "r²SCAN+rVV10", "before_relaxation": {"source": "a measured one from the Crystallography Open Database", "space_group": "P2_1/c", "cell": {"a": 7.172, "b": 16.732, "c": 7.577, "beta": 115.86}, "sites": [["C", "4e", 0.1954, 0.1433, 0.3548], ["C", "4e", 0.2247, 0.0206, 0.2752], ["C", "4e", 0.2364, 0.0245, 0.4638], ["C", "4e", 0.2641, 0.6111, 0.7927], ["C", "4e", 0.2658, 0.5471, 0.0619], ["H", "4e", 0.177, 0.115, 0.076], ["H", "4e", 0.1788, 0.1997, 0.3443], ["H", "4e", 0.229, 0.136, 0.758], ["H", "4e", 0.4016, 0.164, 0.957], ["O", "4e", 0.2509, 0.1587, 0.8853], ["N", "4e", 0.1998, 0.0969, 0.2076], ["N", "4e", 0.2159, 0.1036, 0.511], ["N", "4e", 0.236, 0.5462, 0.6815], ["N", "4e", 0.2791, 0.6157, 0.9761], ["I", "4e", 0.2761, 0.721, 0.664], ["Cl", "4e", 0.289, 0.5516, 0.2972]]}}, "values": {"formation_energy_eV_per_atom": -0.161, "energy_above_hull_meV_per_atom": 242, "cohesive_energy_eV_per_atom": 4.7, "band_gap_eV": 2.95, "gap_is_direct": false, "least_direct_gap_eV": 3.09, "density_g_per_cm3": 2.52, "volume_Å3_per_atom": 12.29, "magnetic_order": "none", "formation_energy_with_spin_orbit_eV_per_atom": -0.16, "band_gap_with_spin_orbit_eV": 2.84, "least_direct_gap_with_spin_orbit_eV": 2.98, "covalent_groups_of_non_metals_per_formula_unit": {"C5H2ClIN4": 1, "H2O": 1}, "dimensions_of_bonding": 0, "is_polar": false, "nearest_neighbours_Å": {"H–O": 0.97, "H–N": 1.04, "C–H": 1.08, "C–N": 1.32, "C–Cl": 1.72, "C–I": 2.11}, "neighbours": {"C1": "1 H at 1.08 Å and 2 N at 1.32 and 1.36 Å (N–C–N 114°)", "C2": "2 N at 1.33 and 1.36 Å and 1 C at 1.41 Å", "C3": "1 N at 1.37 Å and 2 C at 1.39 and 1.41 Å", "C4": "2 N at 1.32 and 1.34 Å (128° apart) and 1 I at 2.11 Å", "C5": "1 N at 1.33 Å, 1 C at 1.39 Å (N–C–C 121°) and 1 Cl at 1.72 Å", "H1": "1 N at 1.04 Å, facing 1 O at 1.77 Å (N–H···O 167°)", "H2": "1 C at 1.08 Å", "H3": "1 O at 0.99 Å, facing 1 N at 1.86 Å (O–H···N 172°)", "H4": "1 O at 0.97 Å, facing 1 I at 2.87 Å (O–H···I 139°)", "O": "2 H at 0.97 and 0.99 Å (103° apart)", "N1": "1 H at 1.04 Å and 2 C at 1.36 Å (C–N–C 107°)", "N2, N3 and N4": "2 C at 1.32 to 1.37 Å (104 to 118° apart)", "I": "1 C at 2.11 Å", "Cl": "1 C at 1.72 Å"}, "lowest_mixture_of_other_formulas": [{"formula": "NH4Cl", "space_group": "P-43m", "share_of_atoms": 0.375, "formation_energy_eV_per_atom": -0.706, "structure_is_from": "the Materials Project"}, {"formula": "C", "share_of_atoms": 0.281}, {"formula": "N2", "space_group": "P4_2/mnm", "share_of_atoms": 0.188, "formation_energy_eV_per_atom": -0.047, "structure_is_from": "the Materials Project"}, {"formula": "CO2", "space_group": "Pa-3", "share_of_atoms": 0.094, "formation_energy_eV_per_atom": -1.384, "structure_is_from": "the Materials Project"}, {"formula": "I2", "share_of_atoms": 0.062}], "energy_above_that_mixture_meV_per_atom": 242}, "measured": ["The calculation began from the structure of COD 7151595 (doi:10.1039/b312629c).", "Measured: volume 12.78 Å³/atom (125 K, diffraction)."], "notes_on_the_results": {"notes": ["DFT reaches this structure both by itself and after a learned potential has taken the relaxation's first steps. No distortion of lower symmetry was looked for, except any that an order of spins or orbitals brings, so the crystal may be unstable against one.", "The strongest bonds, judged by their lengths, form separate C₅H₂N₄ICl and H₂O groups, and the shortest contact between those is H–O at 1.77 Å. Between atoms other than H it is O–N at 2.79 Å.", "No moments survive from a start with parallel spins.", "The band gap is indirect, from Γ to a point near k = (0.06, 0, 0.4). The least direct gap lies at Γ. Here k is in the reciprocal axes of the conventional cell.", "Its band edges weren't searched for again with spin–orbit coupling, so its gap with that may be too wide."]}, "run_times": {"relaxation_and_ground_state": ["The learned potential PET-MAD, first guess at the structure, which DFT may not use (64 atoms): 35 s on 4 vCPUs (AMD EPYC).", "r²SCAN+rVV10 single point, 3 runs (64 atoms): from 16 s (10 k-points) to 36 s (12 k-points, spin-polarised) on 16 vCPUs (Intel Xeon), summing to 85 s.", "r²SCAN+rVV10 relaxation, 4 runs (64 atoms): from 25 s (12 k-points, 2 steps) to 70 s (12 k-points, 13 steps) on 16 vCPUs (Intel Xeon), summing to 3.0 min.", "r²SCAN+rVV10 single point with band energies, 3 runs (64 atoms, 12 k-points): from 23 s (bands at 10 k-points) to 49 s (bands at 43 k-points) on 16 vCPUs (Intel Xeon), summing to 1.8 min.", "r²SCAN+rVV10+SOC single point with band energies (64 atoms, 10 k-points, bands at 13 k-points): 57 s on 16 vCPUs (Intel Xeon).", "Together these used 1.9 vCPU-hours."]}}